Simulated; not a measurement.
{"reaction": "[Pt(H₂O)₄]²⁺ + C₃H₄N₂ ⇌ [Pt(C₃H₄N₂)(H₂O)₃]²⁺ + H₂O", "what": "Binding of C₃H₄N₂, to give Pt(II) with 1 × imidazole, at a net charge of +2", "ligand": {"name": "imidazole", "as_a_neutral_molecule": "C₃H₄N₂", "SMILES_without_its_movable_protons,_and_with_its_donors_numbered": "c1c[n-:1]c[n:2]1"}, "about": "An equilibrium in water at 25 °C and infinite dilution, of the sort that decides what wet etches, cleans and polishes dissolve and keep in solution. A complex here has one central atom, and is given in its lowest form found, with whatever number of bound waters that has. Ions and ligands are crossed to fill series, so many of these species would really precipitate, polymerise or react further, or form too slowly to be seen, and none of that is considered.", "series": ["Binding of C₃H₄N₂, to give M(II) with 1 × imidazole, at a net charge of +2", "Binding of L, with a charge of 0, to give Pt(II) with 1 × L, at a net charge of +2", "Binding of C₃H₄N₂, to give Pt(II) with n × imidazole, at a net charge of +2"], "method": {"solvent": "There are two models of the water, both inside a continuum. The fuller one gives each solute 12 explicit outer waters, beyond any that are bound to its centre. The other has no outer waters. The continuum has no hydrogen bonds, and hydrates small or highly charged ions too weakly, so without outer waters a reaction that neutralises charge is often too favourable by many powers of ten.", "structures": "The learned potential OrbMol-v2, with a cheap continuum and corrections from DFT, searched the number of bound waters, the donors, the protons' places, the shape and the conformation. The lowest forms were then relaxed in B3LYP-D4 by PySCF, in C-PCM water with SMD's radii, with def2-SVP on H to F, def2-TZVP on heavier atoms (less the main groups' f functions), and diffuse functions on N, chalcogens and halogens. They were ranked by their free energy in ωB97M-V, the main method, less 8 kJ/mol for each bound water, which is our estimate of its gain from outer waters. The lowest was given outer waters, as were any close second and any likely form with one or two more bound waters, which may last only among outer ones. The lowest of those was then taken, by that method and the potential's vibrations, or by DFT's own where those were in doubt. It's used in every method. The model with no outer waters uses the form from which that cluster was begun, which needn't be its own lowest. Except under its clusters, a species is described below as it is with no outer waters.", "outer_waters": "The learned potential searched about 250 arrangements of the outer waters on that form, and B3LYP-D4 relaxed the whole of the likeliest cluster in which the solute keeps its protons and ligands. Its vibrations are from one-sided differences of DFT's forces, less the potential's estimate of their anharmonic error. A solute X has the chemical potential of X(H₂O)₁₂, less that of (H₂O)₁₂ at a twelfth of the liquid's concentration. One minimum so stands for the liquid's many arrangements. Bound waters may come off as it relaxes, which leaves more than 12 outer ones, and those further ones are subtracted at water's own chemical potential. The solute's conformation isn't searched again among the waters, so it may keep an inner hydrogen bond that they would really open. A free ligand, or an ion with only water's ligands, usually has the mean of two or three independent searches. Any CCSD(T) value with outer waters is ωB97M-V's, plus what CCSD(T) changes in the reaction without them, in which each proton is for this counted as H₃O⁺ less H₂O. There is none if a species has another form among the waters.", "free_energies": "All methods share the terms for nuclear motion: a rigid rotor with B3LYP-D4's unscaled harmonic vibrations, from differences of its forces, with Grimme's free-rotor entropy for modes under about 100 cm⁻¹. Small imaginary wavenumbers, which waters' nearly free turns often give, count as real. The terms include the spin's multiplicity and the symmetry number, which for a complex and its clusters is that of its donors on the nearest ideal polyhedron, halved if it's chiral and its ligand isn't. A linear complex has the whole molecule's, if that is larger. Other forms, conformers and orbital degeneracy aren't counted. Solutes are at 1 mol/L, and water is the pure liquid.", "energies": "Final energies are single points by PySCF, in the def2-TZVPD basis with density fitting, in SMD's continuum of water at 25 °C, with SMD18's radii for Br and I and at least 2 Å for each metal. Elements past Kr have def2's scalar-relativistic core potentials, and there is no other relativity, no spin–orbit coupling and no counterpoise correction. The second continuum is C-PCM, with 1.2 times the van der Waals radii (1.32 Å for H, and at least 2.4 Å for metals) and no surface tensions. The values in a vacuum are on the same structures. There most ions with two or more negative charges don't bind their last electrons, which only the basis holds in. CCSD(T) is a composite estimate of its basis limit in a vacuum, with ωB97M-V's solvation energy added: Hartree–Fock in quadruple zeta, MP2's correlation extrapolated from triple and quadruple zeta (both by PySCF), and Psi4's DLPNO-CCSD(T) less its local MP2 in triple zeta, with its normal cut-offs, but for a tight one on pairs and looser ones on triples. The bases are jun-cc-pV(n+d)Z for H, B to F and Al to Cl, cc-pwCVnZ for the d block, and aug-cc-pwCVnZ less its highest diffuse shell for the heavier p block, with core potentials from Cu on. The d block's outer cores and the heavier p block's d shells are correlated, and other cores are frozen. On 14 small reactions of ours, the local approximation was 0.014 eV (0.6% of their mean size) from canonical CCSD(T) on average, and at most 0.04 eV (3%), and bound every complex a little too weakly.", "water": "With outer waters, a water molecule's chemical potential is the step from (H₂O)₁₂ to (H₂O)₁₃, by the means of about 16 searches of each. Without them, it's that of one molecule in the continuum, at 55.34 mol/L.", "properties": "Charges, spins and Wiberg's bond orders are of ωB97M-V's orbitals in SMD, in intrinsic atomic orbitals that are built on the free atoms' Hartree–Fock orbitals. The frontier levels are that calculation's too, where the lowest empty one is often a diffuse state, and the dipole is about the centre of mass.", "tests": "Of 464 species that were searched again with twice the starts, 13 came out over 14 kJ/mol lower with outer waters, which is 2.5 powers of ten in a constant, and 13 as much higher. The largest fall was 25 kJ/mol. Of 925 searches of outer waters on ions that had several, 1 ended over 25 kJ/mol above their middle one, or the lower of two. Such a stray is left out, but wouldn't be noticed in a complex with a ligand, which nearly always has only one. In 189 reactions with no outer waters, ωB97M-V/def2-QZVPPD was 2.9 kJ/mol from the main method on average (4.2% of their free energies' mean size). In 189 reactions with no outer waters, ωB97M-V by Psi4 was 0.9 kJ/mol from the main method on average (1.3% of their free energies' mean size).", "runs": "The runs below include those on rival forms, whose warnings needn't apply to the forms that are used."}, "results": [{"model": "with 12 outer waters", "equation": "[Pt(H₂O)₄]²⁺ + C₃H₄N₂ ⇌ [Pt(C₃H₄N₂)(H₂O)₃]²⁺ + H₂O", "known_error": "Against 553 binding constants that were measured, or follow from measured constants, ωB97M-V's values with 12 outer waters were 2.5 powers of ten off on average (50% of their mean size), with a mean error of +1.8. The other methods' average misses were: PBE0-D3(BJ) 3.3, r²SCAN-D4 2.9, CCSD(T) 2.5 (on 131). Between like-charged cases that differ only in the ion or the ligand, the 2741 changes were off by 67% of their measured mean size, and 92% of the 1754 of a power of ten or more had the right sign. Within one oxidation state, the 2708 changes were off by 67% of their measured mean size, and 92% of the 1736 of a power of ten or more had the right sign. The check of ωB97M-V, whose marks were 2 powers of ten, 50% and 85%, was missed. For the 270 with a ligand that we class, like this one, as binding by one donor, the mean error was +0.3, with a standard deviation of 1.9. For the 78 with this case's charges, the mean error was +2.4, with a standard deviation of 1.8. For the 24 with this ligand, the mean error was +1.0, with a standard deviation of 1.2. Too few have this ion to give an error for those.", "scatter": "Independent searches of one solute's outer waters scatter by about 6 kJ/mol, which here is a standard deviation of about 1.3 in the value.", "log₁₀ K of binding": {"ωB97M-V": 11.2, "PBE0-D3(BJ)": 11.7, "r²SCAN-D4": 11.7, "CCSD(T)": 12.5}, "agreement": "The 4 methods agree in sign, and span 1.3, or 12% of ωB97M-V's value. They share the structures and the model of the water, whose errors aren't in that spread."}, {"model": "with no outer waters", "equation": "[Pt(H₂O)₄]²⁺ + C₃H₄N₂ ⇌ [Pt(C₃H₄N₂)(H₂O)₃]²⁺ + H₂O", "known_error": "Against 553 binding constants that were measured, or follow from measured constants, ωB97M-V's values with no outer waters were 9.3 powers of ten off on average (185% of their mean size), with a mean error of +9.3. The other methods' average misses were: PBE0-D3(BJ) 10.0, r²SCAN-D4 10.1, LC-ωPBE-D3(BJ) 10.4, CCSD(T) 9.1 (on 188). Between like-charged cases that differ only in the ion or the ligand, the 2741 changes were off by 121% of their measured mean size, and 93% of the 1754 of a power of ten or more had the right sign. Within one oxidation state, the 2708 changes were off by 120% of their measured mean size, and 93% of the 1736 of a power of ten or more had the right sign. The check of ωB97M-V, whose marks were 2 powers of ten, 50% and 85%, was missed. For the 270 with a ligand that we class, like this one, as binding by one donor, the mean error was +6.9, with a standard deviation of 5.1. For the 78 with this case's charges, the mean error was +4.3, with a standard deviation of 3.5. For the 24 with this ligand, the mean error was +1.2, with a standard deviation of 1.1. Too few have this ion to give an error for those.", "log₁₀ K of binding": {"ωB97M-V": 15.3, "PBE0-D3(BJ)": 16.7, "r²SCAN-D4": 16.4, "LC-ωPBE-D3(BJ)": 16.9, "CCSD(T)": 16.6}, "agreement": "The 5 methods agree in sign, and span 1.6, or 10% of ωB97M-V's value. They share the structures and the model of the water, whose errors aren't in that spread.", "in_another_continuum": {"ωB97M-V in C-PCM": 19.1}}], "free_energy's_parts_kJ_per_mol": {"ωB97M-V energy in a vacuum": -252.3, "ωB97M-V SMD solvation": 150.8, "B3LYP-D4 nuclear motion, with spin and symmetry": 14.1, "total with no outer waters": -87.5, "ωB97M-V change to the model with outer waters": 23.3, "total with 12 outer waters": -64.2}, "species": [{"species": "[Pt(H₂O)₄]²⁺", "spin": "singlet", "spins_tried": ["singlet"], "coordination_number": 4, "shape": "square planar", "bonds_to_the_centre": [{"donor": "H₂O", "B3LYP-D4_lengths_Å": [2.039, 2.04, 2.04, 2.041], "ωB97M-V_bond_orders": [0.38, 0.38, 0.38, 0.38]}], "ωB97M-V_charges_e": {"Pt": 0.98, "H₂O, on average": 0.25}, "most_positive_proton": {"on": "O", "ωB97M-V_charge_e": 0.46, "B3LYP-D4_bond_length_Å": 0.976}, "ωB97M-V_levels_eV": {"highest filled": -10.311, "lowest empty": 0.051}, "ωB97M-V_dipole_D": 0.65, "ωB97M-V_SMD_solvation_energy_kJ_per_mol": -997.2, "CCSD_T1_diagnostic": 0.0139, "B3LYP-D4_zero_point_energy_kJ_per_mol": 272.6, "B3LYP-D4_symmetric_stretch_of_the_bonds_to_the_centre_cm⁻¹": 499, "symmetry_number": 8, "searched": {"relaxations by the learned potential": 264, "constitutions ranked by DFT": 3, "forms that DFT began to relax": 5}, "its_clusters_with_outer_waters": [{"hydrogen_bonds_given_to_the_outer_waters": 8, "hydrogen_bonds_taken_from_them": 1, "ωB97M-V_charge_on_them_e": 0.76, "B3LYP-D4_bonds_to_the_centre_Å": {"H₂O": [2.037, 2.038, 2.044, 2.045]}, "ωB97M-V_chemical_potential_less_that_with_no_outer_waters_kJ_per_mol": -75.3}, {"hydrogen_bonds_given_to_the_outer_waters": 8, "hydrogen_bonds_taken_from_them": 2, "ωB97M-V_charge_on_them_e": 0.74, "B3LYP-D4_bonds_to_the_centre_Å": {"H₂O": [2.038, 2.041, 2.043, 2.046]}, "ωB97M-V_chemical_potential_less_that_with_no_outer_waters_kJ_per_mol": -69.6}, {"hydrogen_bonds_given_to_the_outer_waters": 8, "hydrogen_bonds_taken_from_them": 2, "ωB97M-V_charge_on_them_e": 0.74, "B3LYP-D4_bonds_to_the_centre_Å": {"H₂O": [2.037, 2.042, 2.043, 2.05]}, "ωB97M-V_chemical_potential_less_that_with_no_outer_waters_kJ_per_mol": -62.2}]}, {"species": "C₃H₄N₂", "spin": "singlet", "the_ligands'_movable_protons_are_on": {"ring N": 1}, "most_positive_proton": {"on": "N", "ωB97M-V_charge_e": 0.364, "B3LYP-D4_bond_length_Å": 1.018}, "ωB97M-V_most_negative_donor's_charge_e": -0.49, "ωB97M-V_levels_eV": {"highest filled": -8.855, "lowest empty": 1.302}, "ωB97M-V_dipole_D": 5.42, "ωB97M-V_SMD_solvation_energy_kJ_per_mol": -39.2, "CCSD_T1_diagnostic": 0.0121, "B3LYP-D4_zero_point_energy_kJ_per_mol": 186.9, "symmetry_number": 1, "searched": {"relaxations by the learned potential": 132, "constitutions ranked by DFT": 1, "forms that DFT began to relax": 1}, "its_clusters_with_outer_waters": [{"hydrogen_bonds_given_to_the_outer_waters": 1, "hydrogen_bonds_taken_from_them": 1, "ωB97M-V_charge_on_them_e": -0.06, "ωB97M-V_chemical_potential_less_that_with_no_outer_waters_kJ_per_mol": 12.3}, {"hydrogen_bonds_given_to_the_outer_waters": 1, "hydrogen_bonds_taken_from_them": 2, "ωB97M-V_charge_on_them_e": -0.07, "ωB97M-V_chemical_potential_less_that_with_no_outer_waters_kJ_per_mol": 14.3}, {"hydrogen_bonds_given_to_the_outer_waters": 1, "hydrogen_bonds_taken_from_them": 2, "ωB97M-V_charge_on_them_e": -0.08, "ωB97M-V_chemical_potential_less_that_with_no_outer_waters_kJ_per_mol": 11.4}]}, {"species": "[Pt(C₃H₄N₂)(H₂O)₃]²⁺", "spin": "singlet", "spins_tried": ["singlet"], "coordination_number": 4, "shape": "square planar", "opposite_each_other": ["H₂O and H₂O", "H₂O and ring N of C₃H₄N₂"], "bonds_to_the_centre": [{"donor": "ring N of C₃H₄N₂", "B3LYP-D4_lengths_Å": [1.989], "ωB97M-V_bond_orders": [0.53]}, {"donor": "H₂O", "B3LYP-D4_lengths_Å": [2.045, 2.045, 2.084], "ωB97M-V_bond_orders": [0.37, 0.37, 0.3]}], "ωB97M-V_charges_e": {"Pt": 0.92, "C₃H₄N₂": 0.36, "H₂O, on average": 0.24}, "the_ligands'_movable_protons_are_on": {"ring N": 1}, "most_positive_proton": {"on": "O", "ωB97M-V_charge_e": 0.458, "B3LYP-D4_bond_length_Å": 0.976}, "ωB97M-V_levels_eV": {"highest filled": -9.559, "lowest empty": 0.291}, "ωB97M-V_dipole_D": 2.65, "ωB97M-V_SMD_solvation_energy_kJ_per_mol": -854.8, "CCSD_T1_diagnostic": 0.014, "B3LYP-D4_zero_point_energy_kJ_per_mol": 398.6, "symmetry_number": 2, "searched": {"relaxations by the learned potential": 352, "constitutions ranked by DFT": 6, "forms that DFT began to relax": 5}, "B3LYP-D4_harmonic_wavenumbers_cm⁻¹": "47i 36 89 110 122 140 183 186 214 245 283 292 446 479 484 621 622 654 672 684 690 754 791 853 858 866 892 927 978 1080 1098 1144 1220 1286 1375 1467 1549 1588 1590 1602 1603 3285 3296 3302 3590 3681 3688 3702 3749 3753 3770", "B3LYP-D4_atoms_Å": "Pt 0.000 0.000 0.000; C -3.756 -1.572 -0.870; C -2.519 -1.116 -1.241; N -1.846 -0.733 -0.092; C -2.652 -0.952 0.949; N -3.812 -1.457 0.500; H -4.587 -1.957 -1.455; H -2.070 -1.033 -2.226; H -2.421 -0.757 1.993; O 0.622 -1.437 -1.316; O 1.924 0.790 0.137; O -0.643 1.426 1.318; H 1.519 -1.267 -1.660; H 2.608 0.112 0.290; H -1.259 2.062 0.909; H -4.602 -1.714 1.091; H 2.199 1.274 -0.664; H 0.092 1.955 1.681; H 0.653 -2.324 -0.911", "its_clusters_with_outer_waters": [{"hydrogen_bonds_given_to_the_outer_waters": 7, "hydrogen_bonds_taken_from_them": 1, "ωB97M-V_charge_on_them_e": 0.6, "B3LYP-D4_bonds_to_the_centre_Å": {"ring N of C₃H₄N₂": [1.993], "H₂O": [2.041, 2.05, 2.081]}, "ωB97M-V_chemical_potential_less_that_with_no_outer_waters_kJ_per_mol": -42.1}], "the_first_cluster's_B3LYP-D4_atoms_Å": "Pt 0.000 0.000 0.000; C -3.714 -1.785 -0.647; C -2.541 -1.234 -1.095; N -1.800 -0.857 0.011; C -2.506 -1.176 1.098; N -3.666 -1.737 0.727; H -4.564 -2.198 -1.183; H -2.181 -1.081 -2.107; H -2.198 -1.011 2.128; O 0.560 -1.216 -1.540; O 1.863 0.927 0.029; O -0.596 1.283 1.483; H 1.064 -0.650 -2.202; H 2.606 0.349 -0.321; H -0.692 2.185 1.038; H -4.401 -2.079 1.378; H 1.795 1.705 -0.608; H 0.158 1.392 2.123; H 1.218 -1.904 -1.202; O 3.168 4.849 -0.935; H 4.086 4.568 -0.791; H 3.234 5.674 -1.442; O 1.416 2.846 -1.703; H 0.585 3.141 -1.275; H 2.056 3.578 -1.547; O 2.582 -5.430 -1.355; H 3.432 -5.612 -1.787; H 1.916 -5.667 -2.019; O 1.213 -2.557 1.970; H 1.767 -2.031 2.599; H 0.580 -1.905 1.616; O 2.337 -2.835 -0.497; H 2.021 -2.853 0.443; H 2.427 -3.771 -0.801; O 1.787 1.446 2.744; H 2.100 2.285 3.117; H 2.105 1.423 1.814; O 3.751 -0.592 -1.027; H 4.647 -0.548 -0.661; H 3.411 -1.502 -0.834; O 2.652 -0.998 3.722; H 2.407 -0.087 3.435; H 3.612 -1.050 3.596; O -5.700 -2.672 2.440; H -5.432 -3.424 2.992; H -6.015 -2.007 3.072; O 1.455 4.920 1.280; H 2.123 4.917 0.558; H 1.842 4.377 1.985; O 2.015 0.368 -3.107; H 2.833 0.142 -2.619; H 1.782 1.261 -2.780; O -0.600 3.562 0.183; H -1.399 4.109 0.135; H 0.095 4.121 0.627"}], "run_times": ["a search by a learned potential (OrbMol-v2, with a cheap continuum), with single points by B3LYP-D4 in C-PCM water in PySCF, 3 runs (3 to 13 atoms): 18 to 68 s each on 8 vCPUs (AMD EPYC, Intel Xeon).", "relaxation of the likeliest forms by B3LYP-D4 in C-PCM water, in PySCF, 3 runs (3 to 13 atoms): 17 to 214 s each on 4 vCPUs (AMD EPYC).", "a search by a learned potential (OrbMol-v2, with a cheap continuum), with single points and forces by B3LYP-D4 in C-PCM water in PySCF, 3 runs (13 to 19 atoms): 95 to 387 s each on 8 vCPUs (AMD EPYC, Intel Xeon).", "vibrations by B3LYP-D4 in C-PCM water, in PySCF, 4 runs (3 to 13 atoms): 5 to 333 s each on 4 vCPUs (AMD EPYC, Intel Xeon).", "def2-TZVPD single points in PySCF, in four functionals in SMD water, and in ωB97M-V also in C-PCM and a vacuum, 8 runs (3 to 19 atoms): 11 to 394 s each on 4 vCPUs (AMD EPYC).", "relaxation of the likeliest forms by B3LYP-D4 in C-PCM water, in PySCF, 2 runs (13 to 19 atoms): 69 to 392 s each on 8 vCPUs (AMD EPYC, Intel Xeon).", "a search of outer waters by a learned potential (OrbMol-v2, with a cheap continuum), 7 runs (45 to 55 atoms): 425 to 800 s each on 32 vCPUs (AMD EPYC, Intel Xeon).", "relaxation with outer waters by B3LYP-D4 in C-PCM water, in PySCF, 7 runs (45 to 55 atoms): 362 to 1,405 s each on 16 vCPUs (AMD EPYC, Intel Xeon).", "vibrations with outer waters by B3LYP-D4 in C-PCM water, in PySCF, 11 runs (45 to 55 atoms): 1,120 to 2,482 s each on 32 vCPUs (AMD EPYC, Intel Xeon).", "def2-TZVPD single points in PySCF, in three functionals in SMD water, 7 runs (45 to 55 atoms): 519 to 1,361 s each on 16 vCPUs (AMD EPYC, Intel Xeon).", "vibrations by B3LYP-D4 in C-PCM water, in PySCF (19 atoms): 351 s on 16 vCPUs (Intel Xeon)."]}